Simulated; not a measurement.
{"formula": "CsLiMo3O10", "space_group": "Pnma", "property": "effective masses", "method": {"name": "r²SCAN without spin–orbit coupling or phonons, as the bare bands' conductivity masses, averaged over each edge's carriers at 300 K", "program": "The DFT code and BoltzTraP2 26.3.1", "known_error": "We have no test on bands as narrow as its holes', whose masses depend strongly on the functional, and whose real carriers often hop as small polarons, while in our tests the electrons' masses of 12 semiconductors were 8% off HSE06's."}, "notes": ["A carrier's mass is the harmonic mean over directions.", "The distance to the next band is the least at one k-point, among the states within 0.1 eV of the edge.", "Values are capped at 50 mₑ. A heavier mass is only rough, and the interpolation's noise can make it far too light.", "Coordinates of k are in the reciprocal axes of the conventional cell.", "The remaining notes are on the crystal's structure and ground state.", "In a wide-gap oxide of Ti, V, Nb, Ta, Mo or W, the gap in r²SCAN is typically 0 to 15% below the measured edge of absorption, by our tests."], "structure": {"cell": {"a": 8.76, "b": 7.558, "c": 14.004}, "sites": [["Cs", "4c", 0.0937, 0.25, 0.1022], ["Li", "4c", 0.0593, 0.25, 0.8456], ["Mo", "4c", 0.1722, 0.25, 0.5983], ["Mo", "8d", 0.1339, 0.5001, 0.4023], ["O", "4c", 0.137, 0.25, 0.4353], ["O", "4c", 0.1465, 0.25, 0.7195], ["O", "4c", 0.3688, 0.25, 0.5823], ["O", "4c", 0.4177, 0.25, 0.9173], ["O", "8d", 0.0952, 0.0281, 0.2844], ["O", "8d", 0.1144, 0.0145, 0.5632], ["O", "8d", 0.173, 0.0471, 0.9068]], "relaxed_in": "r²SCAN", "starting_structure": "a measured one from the Crystallography Open Database"}, "values": {"electron_mass_mₑ": 2.4, "electron_masses_by_direction_mₑ": {"along b": 0.82, "along a": "over 50", "along c": "over 50"}, "electron_density_of_states_mass_mₑ": 9.3, "effective_density_of_conduction_states_at_300_K_per_cm3": 7.1e+20, "conduction_bottom_at": "zone-boundary point k = (0, 0.5, 0.5)", "distance_to_the_next_conduction_band_eV": 0.0, "hole_mass_mₑ": 6.3, "hole_masses_by_direction_mₑ": {"along b": 2.7, "along a": 10, "along c": "over 50"}, "hole_density_of_states_mass_mₑ": 7.0, "effective_density_of_valence_states_at_300_K_per_cm3": 4.6e+20, "valence_top_at": "Γ", "distance_to_the_next_valence_band_eV": 0.0}, "ground_state": {"method": "r²SCAN", "program": "dft", "energy_above_hull_meV_per_atom": 1, "magnetic_order": "none"}, "notes_on_the_results": {"notes": ["Electrons, whose edge lies at the zone-boundary point k = (0, 0.5, 0.5): 0.82 mₑ along b, 92 along a and 430 along c, with a harmonic mean of 2.44. Their density-of-states mass, with all bands and valleys, is 9.27 mₑ. Two bands meet at the edge, to within 5 meV.", "Holes, whose edge lies at Γ: 2.66 mₑ along b, 10.1 along a and 300 along c, with a harmonic mean of 6.28. Their density-of-states mass, with all bands and valleys, is 7.00 mₑ. At the edge's own wavevector, the next band lies 0.01 eV lower. Among the states within 0.1 eV of the edge, that vertical distance falls to zero."]}, "run_times": {"this_property": ["r²SCAN single point with band energies, 5 runs (60 atoms, 12 k-points): from 15 s (bands at 20 k-points) to 4.6 min (bands at 320 k-points) on 16 vCPUs, summing to 11 min.", "BoltzTraP2, band interpolation and Boltzmann transport (60 atoms, 20 bands, 289 irreducible k-points): 4 s on 4 vCPUs (Intel Xeon).", "Together these used 2.9 vCPU-hours."]}}